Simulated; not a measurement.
{"formula": "Y10RhAl3", "space_group": "P6_3/mmc", "property": "surface energy and work function", "of": {"face": "(0 0 0 1)", "terminations": ["Y, with 3 Y at 0.57 Å beneath it as cut", "3 Y, with Y3RhAl3 at 1.82 Å beneath it as cut"]}, "method": {"name": "r²SCAN on a slab", "program": "dft", "known_error": "In our r²SCAN tests, work functions were 0.2 eV too low on average and up to 0.7 (37 faces of 16 crystals), and five elements' mean surface energies within 21% of measurement; compounds' are untested."}, "notes": ["The surface stress is rough: in our test on one face of a metal, it went from 0.8 to 1.9 N/m with the mesh and the thickness.", "The cut breaks 26.1 Y–Y (3.51 to 3.65 Å) and 11.2 Y–Al (3.05 to 3.36 Å) bonds per nm², for the two new faces together.", "The slab's two sides differ, so its energy and stress are their means, and any pair of numbers is in the order of the terminations.", "The slab is bare and stoichiometric. A learned potential (PET-OMat) chose its cut and starting positions, from which r²SCAN relaxed it, with its middle held. A reconstruction may have been missed, and no other thickness was tried."], "values": {"mean_surface_energy_J_per_m2": 1.25, "work_function_eV": [3.12, 2.78], "mean_tensile_surface_stress_averaged_over_directions_N_per_m": 0.9, "outer_atoms_move_out_from_slab_middle_A": [{"Y": 0.07}, {"Y": -0.21}]}, "structure": {"cell": {"a": 9.647, "c": 9.589}, "sites": [["Y", "2a", 0, 0, 0], ["Y", "6h", 0.542, 0.084, 0.25], ["Y", "12k", 0.2072, 0.4144, 0.0599], ["Rh", "2c", "1/3", "2/3", 0.25], ["Al", "6h", 0.8867, 0.7734, 0.25]], "relaxed_in": "r²SCAN", "starting_structure": "a calculated one from the Materials Cloud three-dimensional crystals database, as copied in the data set Massive Atomic Diversity", "slab": {"atoms": 56, "thickness_A": 19.2, "surface_cell": {"a": 9.65, "b": 9.65, "gamma": 120.0}}}, "ground_state": {"method": "r²SCAN", "program": "dft", "energy_above_hull_meV_per_atom": 2, "magnetic_order": "none"}, "notes_on_the_results": {"notes": ["Another cut of this face gives 1.23 J/m²."]}, "run_times": {"this_property": ["The learned potential PET-OMat, first guess at the structure, which DFT may not use (28 atoms): 8 s on 4 vCPUs (Intel Xeon).", "The learned potential PET-OMat, screening and relaxations of candidate slabs, 3 runs (at most 112 atoms): from 62 s (1 face) to 3.7 min (13 faces) on 16 vCPUs, summing to 8.0 min.", "r²SCAN relaxation in a fixed cell, 7 runs (cell with vacuum): from 45 s (56 atoms, 16 k-points, 6 steps) to 6.7 min (112 atoms, 12 k-points, 6 steps) on 16 vCPUs, summing to 24 min.", "r²SCAN single point, 13 runs: from 14 s (28 atoms, 252 k-points) to 7.5 min (112 atoms, 12 k-points, cell with vacuum) on 16 vCPUs, summing to 38 min.", "Together these used 19 vCPU-hours.", "These runs were for 7 cuts of its faces together."]}}